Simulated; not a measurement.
{"formula": "Pd5Pt2Al", "space_group": "Pbam", "property": "electric field gradients and quadrupole couplings", "method": {"name": "r²SCAN", "program": "our DFT code", "known_error": "These runs use's own PAW data, which differ from the ground state's."}, "notes": ["The gradients are for atoms at rest. Vzz is the tensor's principal value of largest size. A coupling is the size of eQVzz/h, for the isotope's tabulated quadrupole moment Q (Stone, IAEA, INDC(NDS)-0833, 2021). A site's number counts its element's sites in the structure's order.", "Spin–orbit coupling is left out, which can move the gradients at and beside Pt. In our tests it moved some heavy elements' by next to nothing, and Bi's in Bi₂Se₃ by over half.", "We haven't compared a gradient at Pt with measurement, so the known error doesn't cover it."], "caution": "Some of these results are doubtful; see the notes after them.", "structure": {"cell": {"a": 5.486, "b": 10.979, "c": 3.923}, "sites": [["Pd", "2a", 0, 0, 0], ["Pd", "4g", -0.0012, 0.2558, 0], ["Pd", "4h", 0.2513, 0.8756, 0.5], ["Pt", "4h", 0.2453, 0.6212, 0.5], ["Al", "2c", 0, 0.5, 0]], "relaxed_in": "r²SCAN", "starting_structure": "a calculated one from the Alexandria database"}, "values": {"sites": {"Pd1": {"Vzz_1e21_V_per_m2": 3.21, "asymmetry": 0.45, "isotope": "105Pd", "quadrupole_coupling_size_MHz": 51.3, "highest_NQR_line_MHz": 14.8}, "Pd2": {"Vzz_1e21_V_per_m2": 1.03, "asymmetry": 0.93, "isotope": "105Pd", "quadrupole_coupling_size_MHz": 16.5, "highest_NQR_line_MHz": 4.41}, "Pd3": {"Vzz_1e21_V_per_m2": 2.45, "asymmetry": 0.62, "isotope": "105Pd", "quadrupole_coupling_size_MHz": 39.1, "highest_NQR_line_MHz": 11.0}, "Pt": {"Vzz_1e21_V_per_m2": 2.4, "asymmetry": 0.05, "Vzz_axis": "at 51° to its shortest bond (to Pd)"}, "Al": {"Vzz_1e21_V_per_m2": -0.49, "asymmetry": 0.98, "isotope": "27Al", "quadrupole_coupling_size_MHz": 1.74, "highest_NQR_line_MHz": 0.46}}}, "ground_state": {"method": "r²SCAN", "program": "our DFT code", "energy_above_hull_meV_per_atom": 7, "magnetic_order": "none"}, "notes_on_the_results": {"notes": ["Among the atoms of Pt, Vzz lies along 2 different directions.", "By Löwdin's projections in our DFT code, Pt's d orbitals hold 9.03 electrons, and dxy + dx²−y² − (dxz + dyz)/2 − dz² is −0.02, with z along the axis of Vzz. These counts move charge from anions to cations, so they compare only between sites with like neighbours, and to about 0.03 electron. A positive imbalance makes Vzz more positive, but uneven p orbitals, which aren't counted, often outweigh it.", "The gradient at Pd1, Pd2, Pd3 and Pt is what is left of large parts that cancel. In our repeats of gradients over 0.3 × 10²¹ V/m² that passed our other checks, our DFT code's and VASP's sizes differed by over a quarter at 3 of 36 sites of Pd.", "At Pd1, Pd2, Pd3 and Al, a coarser mesh of k-points may change the gradient by up to a quarter, or by 0.04 × 10²¹ V/m² where it is small.", "Where the asymmetry is near 1, Vzz's sign and axis say little."]}, "run_times": {"this_property": ["Our DFT code, r²SCAN single point with electric field gradients (16 atoms, 800 k-points): 1.9 min on 4 vCPUs (Intel Xeon).", "Our DFT code, r²SCAN single point with electric field gradients on a coarser k-mesh as a check (16 atoms, 378 k-points): 88 s on 4 vCPUs (Intel Xeon).", "Our DFT code, r²SCAN single point (16 atoms, 378 k-points): 20 s on 16 vCPUs (AMD EPYC).", "Together these used 19 vCPU-minutes."]}}